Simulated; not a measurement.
{"formula": "Li(O2)4", "space_group": "R-3m", "property": "orbital make-up of the electronic states", "method": {"name": "r²SCAN, with Löwdin's projections of the states", "program": "our DFT code", "known_error": "In our tests on 61 crystals, our DFT code and VASP agreed within 0.05 eV on a centre and 1 point on a share nine times in ten, but another choice of orbitals often changes a share by 10 to 60% of itself, and typically moves a centre by 0.1 eV, or by 0.3 for an early metal's d and 0.7 for a metal's p."}, "notes": ["Our DFT code projects the states on free atoms' orbitals, made orthogonal by Löwdin's method, and our own script averages over energy, so counts and shares are approximate.", "A shell's centre is the mean energy of the middle 80% of its filled states, over all its element's atoms, and its marks are the means around their 10% and 90% points. Its count includes its share of the bonds, so a formally empty shell has one too.", "What a shell has below the lowest energy that is counted, as in the 2s bands of N, O and F, is left out, so its count can be short.", "Energies are from the Fermi level, and states are counted down to −12 eV. A shell may have gaps between its marks, so its centre is a mean and needn't be a level. Weight in a distant band can pull a mark far out, and the centre too.", "Densities of states are of both spins, and are converged to about 5%, except beside narrow peaks and in dips. Those at the Fermi level are averaged over about 0.1 eV, so beside a steep edge they take in its tail.", "The rest of the states lies in shells that aren't named, such as most elements' outer s, or in no orbital, as between the atoms. Most metals' empty p shells aren't projected on, so their neighbours' counts and shares take in part of that weight.", "The remaining notes are on the crystal's structure and ground state.", "r²SCAN can give a metal moments that are too large, or that the real one lacks, and can choose the wrong order."], "caution": "The crystal's structure or ground state is in some doubt; see the notes after the results.", "structure": {"cell": {"a": 5.764, "c": 11.387}, "sites": [["Li", "3a", 0, 0, 0], ["O", "6c", 0, 0, 0.4472], ["O", "18h", 0.1661, 0.8339, 0.7789]], "relaxed_in": "r²SCAN", "starting_structure": "a calculated one from the Materials Project"}, "values": {"filled_shells": {"O 2p": {"electrons_per_atom": 3.9, "centre_eV": -6.23, "lower_mark_eV": -9.2, "upper_mark_eV": -1.7}}, "states_at_the_fermi_level_per_eV_per_atom": 0.03, "mean_states_per_eV_per_atom_in_ranges_from_the_fermi_level": {"−1.5 to 0 eV": 0.17, "−0.3 to 0 eV": 0.11, "0 to 0.3 eV": 0.16, "0 to 1.5 eV": 0.5}, "shares_at_the_fermi_level_percent": {"O 2p": 97, "the rest": 3}, "states_at_the_fermi_level_per_eV_per_atom_of_its_element": {"O 2p": 0.033}}, "ground_state": {"method": "r²SCAN", "program": "our DFT code", "energy_above_hull_meV_per_atom": 56, "magnetic_order": "ferrimagnetic", "kind_of_order_is_decided_in_this_method": false}, "notes_on_the_results": {"notes": ["Within 1.5 eV of the Fermi level the density of states, per eV and atom and averaged over about 0.1 eV, is highest (1.22) at +1.10 eV. It stays above half of that from +0.98 to +1.28 eV. Unaveraged, it is under 0.002, as in a gap or a very light band, from about −1.18 to −0.83 eV.", "The remaining notes are on the crystal's structure and ground state.", "The crystal's relaxation began in space group Cm with 9 atoms in the primitive cell, and ended within 0.03 Å of the higher symmetry of space group R-3m.", "The magnetic order is undecided, since the lowest states are too close to rank with confidence.", "The crystal's O₂ or O₃ groups have unpaired electrons, which r²SCAN spreads into a band. The superoxides of K, Rb and Cs are really insulators (Kováčik et al., 2012, arXiv:1206.1423), and this crystal may well be one too."]}, "run_times": {"this_property": ["Our DFT code, r²SCAN single point with density of states (9 atoms, 7×7×7 k-mesh, 14×14×14 k-mesh for the density of states, spin-polarised): 54 s on 16 vCPUs (AMD EPYC)."]}}